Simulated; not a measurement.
{"formula": "LaCuOSe", "space_group": "P4/nmm", "property": "the band gap in LAK, TASK, mTASK or HLE17, semilocal stand-ins for a hybrid", "method": {"name": "a meta-GGA made for gaps, starting from the crystal as relaxed in r²SCAN", "program": "VASP 6.6.1", "settings": {"functional": "TASK"}, "run_in": "TASK", "in_general": "Each meta-GGA is self-consistent on the ground state's structure and magnetic order, without spin–orbit coupling. In our tests against measured gaps, mean errors for s–p semiconductors and wide-gap insulators were: TASK +0.1 and −0.5 eV, mTASK +0.4 and +0.5, LAK −0.2 and −2.4, HLE17 −0.3 and −1.7, and r²SCAN −0.6 and −2.5. All were low for oxides with empty d shells, and TASK averaged −0.7 in oxides and fluorides. VASP gives the levels, and our own scripts find the band edges. Any check in GPAW calls Libxc through a wrapper of our own for LAK and HLE17, and makes some of its PAW files afresh."}, "values": {"band_gap_in_TASK_in_eV": 2.33, "excess_of_the_least_direct_gap_over_the_band_gap_in_TASK_in_eV": 0}, "structure": {"origin_choice": 2, "cell": {"a": 4.057, "c": 8.815}, "sites": [["La", "2c", 0.25, 0.25, 0.3596], ["Cu", "2a", 0.75, 0.25, 0], ["O", "2b", 0.75, 0.25, 0.5], ["Se", "2c", 0.25, 0.25, 0.8331]], "relaxed_in": "r²SCAN", "starting_structure": "a measured one from the Crystallography Open Database"}, "notes_on_the_results": {"notes": ["Band gap in TASK, by VASP, on the structure that r²SCAN gave: 2.33 eV, direct, at Γ.", "Band gap in r²SCAN itself, by our DFT code in the ground state: 1.84 eV, direct, at Γ."]}, "run_times": {"this_calculation": ["VASP, TASK ground state and band-edge search (8 atoms, 64 k-points): 4.6 min on 16 vCPUs (AMD EPYC)."]}}